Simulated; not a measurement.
{"formula": "Ti2GeSi", "space_group": "P2_1/m", "property": "Bader charges", "method": {"name": "r²SCAN, with Bader's analysis of the density", "program": "our DFT code", "known_error": "In our tests on over 100 crystals, our DFT code's and VASP's mean charges of an element differed by 0.01 e in the median, and by about 0.3 e at most, in perchlorates, where our DFT code's match a calculation with all the electrons."}, "notes": ["A Bader charge is not an oxidation state: in a salt it's usually smaller, and in an alloy it also counts how the atoms share the space.", "Our own script averages the atoms' charges, and gives any maximum of the density on a bond between two like atoms of a non-metal or metalloid to those atoms.", "Electrons between the atoms, as in an electride, count as an atom's unless the density has a maximum there."], "values": {"mean_charges_e": {"Ti": 1.26, "Ge": -1.2, "Si": -1.31}, "mean_basin_volumes_Å3": {"Ti": 10.9, "Ge": 20.4, "Si": 19.2}}, "structure": {"cell": {"a": 5.04, "b": 3.675, "c": 6.623, "beta": 90.23}, "sites": [["Ti", "2e", 0.126, 0.25, 0.1672], ["Ti", "2e", 0.3637, 0.25, 0.6872], ["Ge", "2e", 0.8379, 0.25, 0.5505], ["Si", "2e", 0.6421, 0.25, 0.043]], "relaxed_in": "r²SCAN", "starting_structure": "an ordered model of a disordered alloy, made by putting other elements into a structure from the Materials Project or the Crystallography Open Database and relaxing it with the learned potential PET-OMat"}, "ground_state": {"method": "r²SCAN", "program": "our DFT code", "energy_above_hull_meV_per_atom": 15, "magnetic_order": "none"}, "run_times": {"this_property": ["Our DFT code, r²SCAN single point with Bader charges (8 atoms, 700 k-points): 12 s on 16 vCPUs (AMD EPYC)."]}}